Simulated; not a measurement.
{"formula": "Rb3Mn2I2Br5", "space_group": "I4/mmm", "property": "effective masses", "method": {"name": "r²SCAN+U+rVV10 without spin–orbit coupling or phonons, as the bare bands' conductivity masses, averaged over each edge's carriers at 300 K", "program": "The DFT code and BoltzTraP2 26.3.1", "known_error": "We have no test on magnets, whose masses depend strongly on the functional and the U."}, "notes": ["A carrier's mass is the harmonic mean over directions.", "The distance to the next band is the least at one k-point, among the states within 0.1 eV of the edge.", "The masses are averaged over magnetic domains.", "Spin–orbit coupling on its heavy atoms can change the masses markedly.", "The moments are held in their order, which a real crystal may have lost at 300 K. Another order, even of nearly the same energy, can halve or double a heavy mass.", "These masses can depend strongly on the U, and with the same U two codes differed by a quarter in one of our tests. Real carriers in such a crystal may hop as small polarons, which are left out.", "The remaining notes are on the crystal's structure and ground state.", "In our tests on five chlorides and bromides, the gap in r²SCAN with a U was up to 1.5 eV too narrow.", "With spin–orbit coupling a gap in r²SCAN+U+rVV10 is usually too narrow, so it needn't be nearer the real one than the gap without.", "r²SCAN+U+rVV10 can choose the wrong magnetic order, or give one to a crystal that really has none."], "values": {"electron_mass_mₑ": 0.45, "electron_masses_by_direction_mₑ": {"in the ab plane": 0.34, "along c": 1.4}, "electron_density_of_states_mass_mₑ": 0.48, "effective_density_of_conduction_states_at_300_K_per_cm3": 8.4e+18, "distance_to_the_next_conduction_band_of_its_spin_eV": 0.11, "hole_mass_mₑ": 2.6, "hole_masses_by_direction_mₑ": {"in the ab plane": 3.4, "along c": 1.7}, "hole_density_of_states_mass_mₑ": 3.8, "effective_density_of_valence_states_at_300_K_per_cm3": 1.8e+20, "distance_to_the_next_valence_band_of_its_spin_eV": 0.0}, "structure": {"cell": {"a": 5.348, "c": 28.402}, "sites": [["Rb", "2a", 0, 0, 0], ["Rb", "4e", 0, 0, 0.1746], ["Mn", "4e", 0, 0, 0.4043], ["I", "4e", 0, 0, 0.3035], ["Br", "2b", 0, 0, 0.5], ["Br", "8g", 0, 0.5, 0.091]], "relaxed_in": "r²SCAN+U+rVV10 (U = 1.7 eV on Mn)", "starting_structure": "a calculated one from the Alexandria database"}, "ground_state": {"method": "r²SCAN+U+rVV10", "program": "dft", "energy_above_hull_meV_per_atom": 0, "magnetic_order": "antiferromagnetic"}, "notes_on_the_results": {"notes": ["The magnetic cell is twice as large as the crystal's primitive cell. That folds the bands, so the next band can be the same one, brought from another wavevector."]}, "run_times": {"this_property": ["r²SCAN+U+rVV10 single point with band energies, 6 runs (24 atoms, 48 k-points, spin-polarised): from 39 s (bands at 19 k-points) to 4.4 min (bands at 252 k-points) on 16 vCPUs, summing to 15 min.", "BoltzTraP2, band interpolation and Boltzmann transport (24 atoms, 22 bands, 419 irreducible k-points): 9 s on 4 vCPUs (AMD EPYC).", "Together these used 4.1 vCPU-hours."]}}